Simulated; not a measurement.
{"film": "amorphous In–Zn oxide (In:Zn = 1:5)", "defect": "two H in an oxygen vacancy", "method": "Plane-wave PAW DFT in VASP 6.6.1, with the potentials In_d, Ga_d_GW, Zn, O and H, at 450 eV, in a periodic amorphous cell of about 72 metal atoms, made self-consistent at the one k-point (¼, ¼, ¼). Each run begins with a rough one in PBEsol, which in a charged cell gives a BRMIX warning, as it starts from neutral atoms. Every run is a single point at a structure that r²SCAN relaxed in our DFT code, in a cell that a learned potential had quenched. A defect's structure is a minimum from a search about one site. It needn't be the lowest there, nor its charge the stable one. The cell has one defect for about 100 O, and a uniform background cancels any charge. Its O are matched to the perfect film's by the least movement, which also names any vacant site, and a distance from the defect is from the nearest of that site and its H. r²SCAN and LAK are meta-GGAs, and HSE06 is a screened hybrid. A quadrupole coupling, as NMR sees it, is C_Q = eQV_zz/h, where V_zz is the largest principal value in size of the electric field gradient at the nucleus, with the atoms at rest and no spin. η is that tensor's asymmetry, from 0 to 1, and near 1 the sign of C_Q means little. Q is 2.85783 for ²H, −25.58 for ¹⁷O, 772 for ¹¹⁵In, 107 for ⁷¹Ga and 122 for ⁶⁷Zn, in mb (Pyykkö, Mol. Phys. 116, 1328, 2018), the last good to 8%. The cores are frozen, so their polarisation is left out. The atoms described are any H, any hydroxyl's O, the nearest metal to any H on metal and, where electrons are trapped, the nearby metal or pair of metals whose spheres gain most s electrons in r²SCAN. Beside an H, those must also match the metals that hold the electrons in our DFT code. If that leaves no O or no metal, the most changed one is added, which is that within 4 Å whose 1s level the defect moves most, up or down. In, Ga and Zn count as bonded to O within 2.65, 2.35 and 2.5 Å, and to H within 2.45, 2.2 and 2.25, and H to O within 1.3.", "film's_making": "The film is modelled by 6 cubic, periodic and stoichiometric cells of 150 atoms, with no surface and no hydrogen of their own. A learned potential cooled each from a melt, at 30 K/ps from 1,900 to 700 K, at no pressure. Most compositions were cooled more slowly, but those like this one then tend to crystallise. 2 more of this film's cells were dropped for beginning to crystallise. r²SCAN relaxed the cells to zero pressure, though a cube keeps a shear stress of about 1 GPa, and aged them: it put a vacancy (neutral, and +2) or a proton at each O, or a hydride beside each metal atom, relaxed, undid that and relaxed again, and kept any form that was over 0.04 eV lower with no O–O or metal–metal bond. A wider search can still find lower ones. A sputtered or ALD film isn't made so, and its structure may differ.", "known_errors": "Against PySCF's r²SCAN with all electrons in 11 small molecules, the gradients at In, Ga and Zn were on average 10 to 12% too small with the usual potentials, and 2 to 4% with semicore ones, which free the next s and p shells. With either they were about 4% too small at O, and 3% too large at H. In four cells of amorphous InGaZnO₄, semicore potentials raised In's by 10%, Ga's by 9% and Zn's by 4%. No value here is corrected for that. In five defects' cells with the usual potentials, a cutoff of 600 eV or four k-points moved an element's in r²SCAN by under 1% on average. No larger cell was tried, and no second code has repeated a film.", "lab_check": "Against seven measured couplings of Zn, Ga and O in crystalline oxides and hydroxides, r²SCAN's median miss was 20%, which misses our bar of 15%, LAK's 20% and HSE06's 18%. r²SCAN's were 20 to 26% too small at three Ga, 43% at the one Zn, and up to 17% too large at three O. With semicore potentials, which we tried afterwards, its median miss was 18%. We found none at In or H, or in a film.", "series": "Quadrupole couplings: pairs of H in oxygen vacancies in amorphous In–Zn oxide (In:Zn = 1:5)", "cell": {"name": "cell 5, site 147", "atoms_with_no_defect": "In12 Zn60 O78", "side_Å": 12.18, "film's_density_g/cm³": 5.92}, "charge": "0", "hydrogen_is": "two H on metals", "metals_about_the_vacant_site_in_the_perfect_film": "In2Zn2", "atoms_within_4_Å_of_the_defect_or_described_below,_by_their_numbers_in_this_cell,_xyz_in_Å": "the vacant site: -1.99 -0.22 -1.50; H 149: 0.00 0.00 0.00; H 150: -2.04 -0.49 -1.74; Zn 26: 1.50 0.22 0.50; Zn 57: -2.42 0.03 -3.29; In 3: -0.33 -1.63 -0.96; O 120: -1.68 -1.60 0.73; In 11: -3.59 -1.08 0.15; O 85: -0.20 2.20 -1.11; Zn 65: -1.44 -0.20 2.09; O 123: 1.15 -0.81 -2.29; Zn 70: -2.13 2.47 -1.53; Zn 38: 0.02 2.60 0.81; O 121: 1.65 -0.69 2.14; O 82: -0.91 1.65 2.14; O 80: 2.57 1.14 -0.76; O 112: -2.46 1.97 -3.36; O 86: -1.10 -0.77 -4.50; O 141: -0.87 -3.11 -2.37; O 77: -4.41 -0.20 -3.48; O 91: -3.97 -2.73 -1.22; In 0: 1.22 1.44 -2.40; O 105: -4.94 0.34 -0.44; O 78: 0.81 -3.08 0.25; Zn 43: -4.67 -2.05 -3.02; Zn 40: 0.58 -2.50 2.12; Zn 24: -1.41 -2.71 -4.41; Zn 39: -5.30 0.99 -2.22; O 146: -3.02 2.85 0.12; In 1: -2.57 -4.15 -1.87; O 99: -3.37 -3.03 -4.25; O 143: -3.47 0.18 2.06; Zn 62: 0.89 -0.84 -4.32; O 118: 1.87 3.24 1.26", "nuclei": [{"nucleus": "²H of atom 149", "is": "an H on metal", "neighbours_(and_how_many_O_each_metal_has)": "Zn at 1.60 Å (2 O), In at 1.92 Å (4 O); nearest O at 2.43 and 2.47 Å", "C_Q_MHz": {"r²SCAN": 0.061, "LAK": 0.063, "HSE06": 0.063}, "η": {"r²SCAN": 0.45, "LAK": 0.45, "HSE06": 0.47}}, {"nucleus": "²H of atom 150", "is": "an H on metal", "neighbours_(and_how_many_O_each_metal_has)": "Zn at 1.68 Å (3 O), In at 2.19 Å (4 O); nearest O at 2.73 and 2.93 Å", "C_Q_MHz": {"r²SCAN": 0.047, "LAK": 0.049, "HSE06": 0.049}, "η": {"r²SCAN": 0.32, "LAK": 0.32, "HSE06": 0.32}}, {"nucleus": "¹⁷O of atom 146", "is": "the most changed O within 4 Å", "neighbours_(and_how_many_O_each_metal_has)": "Zn at 1.91 Å (4 O), Zn at 1.98 Å (5 O), Zn at 2.05 Å (5 O), In at 2.21 Å (6 O)", "from_the_defect_Å": 3.62, "in_the_perfect_film": "Zn at 2.01 Å (4 O), Zn at 2.03 Å (4 O), Zn at 2.04 Å (4 O), Zn at 2.27 Å (5 O), In at 2.31 Å (6 O)", "moved_from_there_Å": 0.23, "in_the_perfect_film_in_r²SCAN": {"C_Q_MHz": 2.44, "η": 0.79}, "C_Q_MHz": {"r²SCAN": -2.65, "LAK": -2.58, "HSE06": -2.65}, "η": {"r²SCAN": 0.48, "LAK": 0.52, "HSE06": 0.49}}, {"nucleus": "⁶⁷Zn of atom 26", "is": "the nearest metal to an H on metal", "neighbours": "O at 1.89 and 1.89 Å; H at 1.60 Å; nearest metal Zn at 2.81 Å", "from_the_defect_Å": 1.6, "in_the_perfect_film": "O at 1.99, 2.00, 2.04 and 2.11 Å; nearest metal Zn at 2.66 Å", "moved_from_there_Å": 1.13, "in_the_perfect_film_in_r²SCAN": {"C_Q_MHz": 34.0, "η": 0.32}, "C_Q_MHz": {"r²SCAN": 54.2, "LAK": 55.5, "HSE06": 55.5}, "η": {"r²SCAN": 0.29, "LAK": 0.27, "HSE06": 0.31}}, {"nucleus": "⁶⁷Zn of atom 57", "is": "the nearest metal to an H on metal", "neighbours": "O at 1.95, 1.95 and 2.02 Å; H at 1.68 Å; nearest metal Zn at 3.02 Å", "from_the_defect_Å": 1.68, "in_the_perfect_film": "O at 1.93, 1.97, 2.00 and 2.01 Å; nearest metal Zn at 2.77 Å", "moved_from_there_Å": 0.17, "in_the_perfect_film_in_r²SCAN": {"C_Q_MHz": -14.3, "η": 0.12}, "C_Q_MHz": {"r²SCAN": 11.3, "LAK": 11.5, "HSE06": 11.5}, "η": {"r²SCAN": 0.95, "LAK": 0.94, "HSE06": 0.97}}], "other_atoms_within_4_Å": {"columns": "the atom (and its neighbours), its distance from the defect in Å, C_Q in MHz in the perfect film in r²SCAN, the same here in r²SCAN, LAK and HSE06, and η here in r²SCAN", "rows": ["In 3 (4 O and 2 H, was 5 O) 1.92 -180 215 216 225 0.53", "O 120 (In2Zn, was In2Zn2) 2.43 4.24 4.54 4.22 4.75 0.10", "In 11 (5 O, was 6 O) 2.45 -184 -319 -317 -339 0.66", "O 85 (In2Zn2) 2.47 -2.86 2.62 2.52 2.62 0.83", "Zn 65 (4 O) 2.54 12.3 20.6 21.0 21.1 0.93", "O 123 (In2Zn2) 2.68 3.75 3.30 3.16 3.43 0.15", "Zn 70 (4 O) 2.69 -18.9 -25.4 26.0 -26.7 0.99", "Zn 38 (4 O) 2.72 -26.2 -19.7 -20.0 -20.5 0.84", "O 121 (Zn4) 2.79 -3.44 3.66 3.50 3.77 0.81", "O 82 (Zn4) 2.85 -1.80 2.60 2.48 2.67 0.78", "O 80 (InZn3) 2.91 1.96 -2.13 -2.14 -2.16 0.70", "O 112 (InZn3) 2.92 1.94 1.97 1.92 2.05 0.61", "O 86 (Zn4) 2.93 -1.75 -1.71 -1.64 -1.76 0.21", "O 141 (In3Zn) 2.94 2.30 2.49 2.31 2.67 0.73", "O 77 (Zn4) 2.96 1.95 1.15 1.15 1.16 0.90", "O 91 (In2Zn2) 3.00 2.24 2.64 2.49 2.78 0.16", "In 0 (5 O) 3.05 335 350 345 368 0.73", "O 105 (In2Zn) 3.19 4.36 5.02 4.66 5.30 0.39", "O 78 (InZn3) 3.20 -1.92 -1.58 -1.44 -1.75 0.94", "Zn 43 (4 O) 3.31 -17.6 -18.5 -18.8 -19.3 0.23", "Zn 40 (4 O, was 5 O) 3.32 13.5 25.9 26.6 26.1 0.27", "Zn 24 (4 O) 3.53 11.8 12.1 12.5 12.3 0.49", "Zn 39 (4 O) 3.60 16.1 13.3 13.7 13.6 0.38", "In 1 (4 O) 3.70 -209 -202 -201 -213 0.45", "O 99 (Zn4) 3.81 2.63 2.63 2.51 2.74 0.13", "O 143 (In2Zn3) 3.88 1.08 -1.33 -1.31 -1.37 0.54", "Zn 62 (5 O) 3.92 7.0 7.4 7.5 7.4 0.53", "O 118 (Zn4) 3.94 3.42 -2.46 -2.40 -2.50 0.81"]}, "run_times": ["r²SCAN ground state, with core levels and field gradients, in VASP, 2 runs (150 to 151 atoms): 343 to 380 s each on 16 vCPUs (Intel Xeon).", "LAK ground state, with core levels and field gradients, in VASP (151 atoms): 372 s on 16 vCPUs (Intel Xeon).", "HSE06 ground state, with core levels and field gradients, in VASP (151 atoms): 2,337 s on 16 vCPUs (AMD EPYC)."]}